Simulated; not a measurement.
{"formula": "Mg2CoAuN", "space_group": "P4/mmm", "property": "Mössbauer parameters", "of": {"nucleus": "197Au"}, "method": {"name": "r²SCAN", "program": "dft", "known_error": "In our tests on ten salts, and no alloy, its splittings missed the measured ones by 0.4 mm/s on average, and by as much where they were small."}, "notes": ["The parameters are for atoms at rest. They are calculated with harder PAW data than usual. Velocities are for the γ ray of 77.3 keV. The splitting has the sign of eQVzz, for the ground level's tabulated quadrupole moment Q of +547 mb (Stone, IAEA, INDC(NDS)-0833, 2021).", "The hyperfine field rests on the calculated magnetic order, leaves out its orbital and dipolar parts, which can be as large, and isn't given as a value. It has hardly been tested at this nucleus, and may be several times off.", "Spin–orbit coupling is left out, which can move the gradients at and beside Au. In our tests it moved some heavy elements' by next to nothing, and Bi's in Bi₂Se₃ by over half.", "The gradients are those of the magnetic state, whose order, uneven filling of the orbitals or slight distortion can give a site a gradient or an asymmetry that the structure's symmetry forbids.", "The line was fitted to shifts from −1.47 to +2.45 mm/s, so one outside that range may be further off.", "The remaining notes are on the crystal's structure and ground state.", "r²SCAN can give a metal moments that are too large, or that the real one lacks, and can choose the wrong order.", "r²SCAN puts the magnetic metals Cr, Fe and Co too low in energy beside many of their compounds, so this crystal's energy above the hull may be too high."], "structure": {"cell": {"a": 4.315, "c": 3.667}, "sites": [["Mg", "2e", 0, 0.5, 0.5], ["Co", "1a", 0, 0, 0], ["Au", "1c", 0.5, 0.5, 0], ["N", "1b", 0, 0, 0.5]], "relaxed_in": "r²SCAN", "starting_structure": "a calculated one from the Alexandria database"}, "values": {"sites": {"Au": {"isomer_shift_mm_per_s": null, "contact_hyperfine_field_T": null}}}, "ground_state": {"method": "r²SCAN", "program": "dft", "energy_above_hull_meV_per_atom": 143, "magnetic_order": "antiferromagnetic"}, "notes_on_the_results": {"notes": ["At Au the isomer shift comes out as +5.87 mm/s.", "At Au the calculation gives a quadrupole splitting of +0.03 mm/s, from Vzz = +0.30 along c and η = 0 (a coarser mesh of k-points changes it by 0.09 mm/s), with Vzz in 10²¹ V/m². The mesh changes the quadrupole splitting by more than its size, so it isn't given as a value.", "At Au the calculation gives a contact hyperfine field of zero.", "By Löwdin's projections, Au's d orbitals hold 9.82 electrons, and dxy + dx²−y² − (dxz + dyz)/2 − dz² is 0.00, with z along the axis of Vzz. These counts move charge from anions to cations, so they compare only between sites with like neighbours, and to about 0.03 electron. A positive imbalance makes Vzz more positive, but uneven p orbitals, which aren't counted, often outweigh it.", "The isomer shift is against a source in Pt, from the density at the nucleus by a straight line that is fitted to the measured shifts of 12 sites. It misses those by nearly a fifth of their range, so the shift isn't given as a value."]}, "run_times": {"this_property": ["r²SCAN single point with electric field gradients, 2 runs (10 atoms, spin-polarised, 800 eV cutoff): 83 s (1,408 k-points) and 2.2 min (2,904 k-points) on 16 vCPUs (Intel Xeon).", "r²SCAN single point (10 atoms, 648 k-points, spin-polarised): 2.0 min on 4 vCPUs (Intel Xeon).", "Together these used 65 vCPU-minutes."]}}